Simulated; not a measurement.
{"material": "ZrO2 with In on 6.25% of the cation sites and compensating vacancies on 1.56% of the O sites, as a (001) film at +2% biaxial strain", "series": ["ZrO2 with 2 X on cation sites and 1 anion vacancy, in a cell of 32 formula units, as a (001) film at +2% strain: the element X changes", "Fluorite oxides with 2 In on cation sites and 1 anion vacancy, in a cell of 32 formula units, as a (001) film at +2% strain: the host changes", "ZrO2 with 2 In on cation sites and 1 anion vacancy, in a cell of 32 formula units, as a (001) film: the strain changes"], "method": "Plane-wave PAW DFT in our DFT code, with static nuclei, in a neutral periodic cell of 32 formula units, Zr30In2O63. Structures were searched with the learned potential PET-MAD, which also proposed the steps, and relaxed on r²SCAN+rVV10's forces at the k-point (¼, ¼, ¼). Values in r²SCAN, PBEsol and LDA are each relaxed again in that functional, on its own lattice, and HSE06's are single points on the r²SCAN+rVV10 structures. Energies, gaps and charges are taken on four k-points that include Γ, after a search for lower electronic states, which also tries spin in the main method, and in the others if the gap is narrow. A gap is between the last filled and the first empty level there, a defect's included. The smooth cutoff is centred at 570 eV, or 510 eV in HSE06. The film is a bulk cell with no surfaces, whose plane is held at this strain from the same composition's stress-free polar phase (positive is tensile). It can stretch and shear out of that plane. The polar phase's long axis is a, its polar and spacer layers alternate along b, and its polar axis is c. Space groups are those of the pure oxides. The starting state was tested for a plateau by relaxing its atoms further, towards 0.001 eV/Å, and then its cell if they moved, and any fall of over 0.5 meV per formula unit was kept. The reversed states and any minimum on a route weren't tested so. The cations are in one fixed quasi-random arrangement. Coordinations are Hoppe's effective ones, with their weighted bond lengths. The dopants' and vacancies' sites aren't searched again in the reversed state, so it can differ in energy. Uniform reversal is a climbing elastic band on which the rows of anions along c are held in step, as is the ions' net shift along a and b. The atoms are otherwise free. A barrier is its top over the starting state. That top wasn't tested for a second unstable direction, so a lower way may lie beside it. The polarisation is half the charge that a reversal moves along c, by Berry phases. Those phases, and the images' and the reversed state's energies, are at (¼, ¼, ¼). The steepest slope is the field along c at which the band's own path would run downhill throughout. Nothing is relaxed in a field, so it only estimates the intrinsic coercive field. Real films switch by nuclei and moving walls, at lower fields. The free path holds no atoms, and its barrier depends on the cell's size. It was searched with PET-MAD, on which its way between the saddles rests. The other methods have only the saddle that is highest in the main one.", "known_errors": ["The checks against measurements give mean differences, for r²SCAN+rVV10 unless another method is named. Our marks were set beforehand. A value's is in brackets, and changes between compositions or stresses have to be within 50% of their size, with 80% going the right way.", "The polarisation by the tetragonal route, against spontaneous ones inferred from Y-doped HfO2 films: 12% off on 3 values (mark 20%). This met our marks.", "That polarisation, against √3 times the remanent one of (111) HfO2 films with Ce, Y or Zr: 2.1 times as large on 5 values (mark 20%); the changes are 46% off; 2 of 2 go the right way. This missed our marks. A remanent value counts only the part of a film that is polar and switches.", "The steepest slope of a uniform reversal's energy against its polarisation, on the route where it's least, against the coercive fields along c of (111) HfO2 films with Ce, Y or Zr: 7.7 times as large on 5 values (mark 50%). This missed our marks. Films switch by nuclei and moving walls.", "Barriers have no measured values. Other dopants weren't checked, nor the effects of vacancies or strain.", "VASP's r²SCAN+rVV10 differs by 4% on 22 barriers (of 74 meV per formula unit on average).", "In undoped crystals, on 24 barriers (of 106 meV per formula unit on average), the differences from the RPA are 5% for r²SCAN+rVV10, 7% for r²SCAN, 5% for PBEsol, 9% for LDA and 12% for HSE06.", "The free path is searched twice, the second time harder, and the lower sound one is kept. ", "Our DFT code warns that the Berry phases' mesh is coarse, but 2×2×4 k-points changed 15 polarisations by 0.3% at most.", "Another quasi-random arrangement of the dopants changed 48 uniform barriers by 11% on average, and 37 meV per formula unit at most."], "doubts": ["Some of these results are doubtful; see the notes after them."], "starting_state": {"r²SCAN+rVV10": {"a_b_c_A": [5.375, 5.17, 5.041], "angles_deg": [90.3, 89.9, 90.0], "volume_per_cation_site_A3": 35.02, "by_element": {"In": {"coordination": 6.1, "bond_A": 2.203, "bader_charge_e": 1.99}, "Zr": {"coordination": 6.5, "bond_A": 2.154, "bader_charge_e": 2.69}, "O": {"coordination": 3.3, "bond_A": 2.156, "bader_charge_e": -1.34}}, "mean_anion_shifts_from_fluorite_A": {"tetragonal_along_a": 0.368, "polar_along_c": 0.245, "antipolar_along_c": 0.246}, "mean_stress_in_the_plane_GPa": 7.7}, "gap_eV": {"r²SCAN+rVV10": 3.81, "HSE06": 4.92}}, "uniform_reversal": {"by the tetragonal structure": {"motion": "The threefold oxygens go back through their fluorite sites, and the same layers end polar.", "barrier_meV_per_formula_unit": {"r²SCAN+rVV10": 29.2, "r²SCAN": 28.0, "PBEsol": 31.4, "LDA": 31.7, "HSE06": 30.8}, "polarisation_uC_per_cm2": {"r²SCAN+rVV10": 42.1, "r²SCAN": 39.4, "PBEsol": 43.0, "LDA": 46.4}, "reversed_state's_energy_meV_per_formula_unit": {"r²SCAN+rVV10": 2.1, "r²SCAN": 2.2, "PBEsol": 2.5, "LDA": 2.7}, "no_field": "In r²SCAN+rVV10, r²SCAN, PBEsol and LDA the band takes another way, or is too irregular for one.", "r²SCAN+rVV10": {"tetragonal_minimum": "none, so the band may pass by other structures", "note": "A structure on the way lies below both polar states, so they're only metastable against it.", "anions'_mean_travel_against_the_cations_A": 0.496, "effective_charge_of_an_anion_over_that_travel_e": -1.89, "images": {"charge_switched_uC_per_cm2": [0.0, 6.0, 12.1, 18.5, 28.1, 33.1, 36.5, 36.7, 36.6, 36.8, 37.9, 38.9, 42.7, 46.6, 53.5, 60.7, 67.9, 73.9, 79.4, 84.3], "energy_meV_per_formula_unit": [0.0, 4.4, 14.2, 23.9, 29.3, 29.0, 28.0, 26.1, 21.6, 12.1, -5.7, -29.1, -47.9, -17.7, 2.9, 16.7, 20.4, 14.9, 6.4, 2.1], "largest_force_left_eV_per_A": 0.06}}, "top": {"r²SCAN+rVV10": {"a_b_c_A": [5.375, 5.17, 5.046], "angles_deg": [89.9, 89.8, 90.0], "volume_per_cation_site_A3": 35.05, "by_element": {"In": {"coordination": 5.6, "bond_A": 2.193, "bader_charge_e": 1.99}, "Zr": {"coordination": 5.9, "bond_A": 2.135, "bader_charge_e": 2.69}, "O": {"coordination": 3.0, "bond_A": 2.138, "bader_charge_e": -1.34}}, "mean_anion_shifts_from_fluorite_A": {"tetragonal_along_a": 0.331, "polar_along_c": 0.075, "antipolar_along_c": 0.069}, "mean_stress_in_the_plane_GPa": 7.4}, "gap_eV": {"r²SCAN+rVV10": 3.95, "HSE06": 5.02}}}, "with the layers changing roles": {"motion": "The spacer layers turn polar as the polar ones turn into spacers. Halfway is the Pbcn structure, or the tetragonal one where the antipolar shift vanishes.", "barrier_meV_per_formula_unit": {"r²SCAN+rVV10": 23.1, "HSE06": 12.8}, "HSE06_along_the_band": {"about": "The r²SCAN+rVV10 top is image 14, where the start is 0. HSE06 was run on each inner image whose r²SCAN+rVV10 energy over the start is positive and exceeds 80% of HSE06's at that top, and its highest counts as its top. Its own path wasn't relaxed.", "energy_by_image_meV_per_formula_unit": {"4": 7.2, "5": 7.1, "6": -0.1, "12": 1.4, "13": 12.7, "14": 12.8, "15": 9.7}}, "polarisation_uC_per_cm2": {"r²SCAN+rVV10": 42.8, "r²SCAN": 39.9, "PBEsol": 43.7, "LDA": 47.0}, "steepest_slope_as_a_field_there_and_back_MV_per_cm": {"r²SCAN+rVV10": [23.5, 19.9]}, "reversed_state's_energy_meV_per_formula_unit": {"r²SCAN+rVV10": 4.6, "r²SCAN": 4.6, "PBEsol": 5.8, "LDA": 6.6}, "no_field": "In r²SCAN, PBEsol and LDA the band takes another way, or is too irregular for one.", "antipolar_shift_near_halfway_A": {"r²SCAN+rVV10": 0.23, "r²SCAN": 0.24, "PBEsol": 0.24, "LDA": 0.25}, "r²SCAN+rVV10": {"note": "A structure on the way lies below both polar states, so they're only metastable against it.", "anions'_mean_travel_against_the_cations_A": 0.506, "effective_charge_of_an_anion_over_that_travel_e": -1.88, "images": {"charge_switched_uC_per_cm2": [0.0, 1.5, 3.7, 6.8, 11.0, 17.0, 23.0, 28.9, 35.9, 40.4, 47.7, 53.6, 62.5, 69.4, 69.3, 74.9, 80.4, 85.7], "energy_meV_per_formula_unit": [0.0, 0.6, 3.3, 8.8, 15.6, 19.3, 15.6, 6.2, -10.1, -29.3, -33.2, -3.9, 19.2, 23.0, 23.1, 16.9, 8.5, 4.6], "largest_force_left_eV_per_A": 0.07}}, "top": {"r²SCAN+rVV10": {"a_b_c_A": [5.375, 5.17, 5.072], "angles_deg": [89.9, 92.8, 90.0], "volume_per_cation_site_A3": 35.19, "by_element": {"In": {"coordination": 5.7, "bond_A": 2.173, "bader_charge_e": 2.0}, "Zr": {"coordination": 6.1, "bond_A": 2.131, "bader_charge_e": 2.69}, "O": {"coordination": 3.1, "bond_A": 2.135, "bader_charge_e": -1.34}}, "mean_anion_shifts_from_fluorite_A": {"tetragonal_along_a": 0.371, "polar_along_c": -0.162, "antipolar_along_c": 0.197}, "mean_stress_in_the_plane_GPa": 5.1}, "gap_eV": {"r²SCAN+rVV10": 3.85, "HSE06": 4.93}}}, "across the cation planes": {"motion": "The threefold oxygens go on through a plane of cations, by the Pbcm structure. That moves charge the opposite way to the other two routes.", "barrier_meV_per_formula_unit": {"r²SCAN+rVV10": 151.6, "r²SCAN": 167.6, "PBEsol": 152.3, "LDA": 143.0, "HSE06": 188.8}, "polarisation_uC_per_cm2": {"r²SCAN+rVV10": 69.9, "r²SCAN": 72.1, "PBEsol": 69.4, "LDA": 67.9}, "steepest_slope_as_a_field_there_and_back_MV_per_cm": {"r²SCAN+rVV10": [15.9, 13.8], "r²SCAN": [17.0, 14.8], "PBEsol": [16.2, 14.1], "LDA": [15.9, 13.7]}, "reversed_state's_energy_meV_per_formula_unit": {"r²SCAN+rVV10": 11.7, "r²SCAN": 11.5, "PBEsol": 11.4, "LDA": 12.4}, "r²SCAN+rVV10": {"anions'_mean_travel_against_the_cations_A": 0.748, "effective_charge_of_an_anion_over_that_travel_e": -2.08, "images": {"charge_switched_uC_per_cm2": [0.0, 8.3, 19.5, 33.9, 51.1, 69.6, 88.4, 105.8, 120.5, 131.7, 139.9], "energy_meV_per_formula_unit": [0.0, 8.6, 39.8, 88.7, 132.9, 151.6, 133.2, 90.0, 45.7, 19.1, 11.7], "largest_force_left_eV_per_A": 0.06}}, "top": {"r²SCAN+rVV10": {"a_b_c_A": [5.375, 5.17, 4.897], "angles_deg": [89.6, 89.9, 90.0], "volume_per_cation_site_A3": 34.02, "by_element": {"In": {"coordination": 6.0, "bond_A": 2.195, "bader_charge_e": 2.0}, "Zr": {"coordination": 6.3, "bond_A": 2.154, "bader_charge_e": 2.67}, "O": {"coordination": 3.2, "bond_A": 2.145, "bader_charge_e": -1.34}}, "mean_anion_shifts_from_fluorite_A": {"tetragonal_along_a": 0.352, "polar_along_c": 0.599, "antipolar_along_c": 0.598}, "mean_stress_in_the_plane_GPa": 8.9}, "gap_eV": {"r²SCAN+rVV10": 3.53, "HSE06": 4.63}}}}, "easiest_uniform_route": {"r²SCAN+rVV10": "with the layers changing roles", "HSE06": "with the layers changing roles"}, "lowest_free_path_found": {"search": "PET-MAD relaxed 14 paths, towards 3 reversed states. The one that was kept, by its r²SCAN+rVV10 top, began as the route with the layers changing roles, taken as a moving front. It has 2 high summits in PET-MAD, of which r²SCAN+rVV10 refined 1.", "barrier_meV_per_formula_unit": {"r²SCAN+rVV10": 12.9, "r²SCAN": 4.1, "PBEsol": 6.0, "LDA": 15.5}, "PET-MAD": {"deepest_well_on_the_way_under_both_polar_states_meV_per_formula_unit": 55}, "r²SCAN+rVV10": {"barrier_eV_per_cell": 0.41, "barrier_over_the_lowest_uniform_one": 0.56, "rows_of_oxygen_at_the_top": {"under a fifth of the way": 0, "on their way": 14, "over four fifths of the way": 2}}, "top": {"r²SCAN+rVV10": {"a_b_c_A": [5.375, 5.17, 5.099], "angles_deg": [90.1, 95.1, 90.0], "volume_per_cation_site_A3": 35.28, "by_element": {"In": {"coordination": 5.9, "bond_A": 2.171, "bader_charge_e": 1.99}, "Zr": {"coordination": 6.3, "bond_A": 2.136, "bader_charge_e": 2.69}, "O": {"coordination": 3.3, "bond_A": 2.142, "bader_charge_e": -1.34}}, "mean_anion_shifts_from_fluorite_A": {"tetragonal_along_a": 0.393, "polar_along_c": -0.134, "antipolar_along_c": 0.252}, "mean_stress_in_the_plane_GPa": 3.8}, "gap_eV": {"r²SCAN+rVV10": 3.78, "HSE06": 4.88}}}, "changes": {"from": "ZrO2 with In on 6.25% of the cation sites and compensating vacancies on 1.56% of the O sites, as a (001) film at 0% biaxial strain", "the barrier to uniform reversal by the tetragonal structure, in meV per formula unit": {"r²SCAN+rVV10": -2.6, "r²SCAN": -3.8, "PBEsol": -0.6, "LDA": 2.7, "HSE06": -1.1, "methods_agree_on_the_sign": "no"}, "the barrier to uniform reversal with the layers changing roles, in meV per formula unit": "Not compared, as the two cases' bands pass by different structures halfway.", "the barrier to uniform reversal across the cation planes, in meV per formula unit": {"r²SCAN+rVV10": 4.6, "r²SCAN": 10.5, "PBEsol": 3.4, "LDA": -5.7, "HSE06": 12.8, "methods_agree_on_the_sign": "no"}, "the barrier on the lowest free path found, in meV per formula unit": {"r²SCAN+rVV10": -17.8, "r²SCAN": -26.7, "PBEsol": -24.6, "LDA": -11.9, "methods_agree_on_the_sign": "yes", "note": "The two paths lead to different reversed states, by different routes, which the methods can rank differently. The two paths differ in kind, as only one has its rows in step at its top."}, "the polarisation that reverses by the tetragonal structure, in μC/cm²": {"r²SCAN+rVV10": -7.4, "r²SCAN": -8.3, "PBEsol": -7.2, "LDA": -5.5, "methods_agree_on_the_sign": "yes"}, "the polarisation that reverses across the cation planes, in μC/cm²": {"r²SCAN+rVV10": 2.7, "r²SCAN": 3.7, "PBEsol": 2.5, "LDA": 0.8, "methods_agree_on_the_sign": "yes"}}, "r²SCAN+rVV10_structure_at_the_top_with_the_layers_changing_roles": {"cell_A": [[10.749, 0.0, 0.0], [0.0, 10.341, 0.0], [-0.487, 0.015, 10.132]], "fractional_positions": {"In": "0.0076 0.0136 0.0094; 0.2340 0.4915 0.2760", "Zr": "0.0143 0.0069 0.5212; 0.9870 0.2625 0.2791; 0.9874 0.2631 0.7820; 0.0136 0.5039 0.0238; 0.0142 0.4965 0.5299; 0.9736 0.7469 0.2920; 0.9861 0.7617 0.7797; 0.2471 0.9994 0.2837; 0.2382 0.9881 0.7783; 0.2624 0.2438 0.0248; 0.2644 0.2541 0.5262; 0.2384 0.4859 0.7802; 0.2696 0.7400 0.0150; 0.2606 0.7442 0.5172; 0.5129 0.0011 0.0217; 0.5147 0.0035 0.5229; 0.4876 0.2615 0.2804; 0.4901 0.2601 0.7799; 0.5147 0.4996 0.0221; 0.5139 0.4998 0.5240; 0.4840 0.7568 0.2796; 0.4885 0.7586 0.7744; 0.7378 0.9898 0.2804; 0.7374 0.9903 0.7820; 0.7639 0.2479 0.0265; 0.7652 0.2499 0.5258; 0.7351 0.4881 0.2792; 0.7383 0.4902 0.7812; 0.7638 0.7509 0.0255; 0.7604 0.7530 0.5303", "O": "0.1738 0.0889 0.1169; 0.0848 0.1053 0.3647; 0.1838 0.0977 0.6110; 0.0906 0.1129 0.8558; 0.0930 0.3697 0.1522; 0.1399 0.3607 0.4081; 0.1032 0.3658 0.6587; 0.1437 0.3656 0.9083; 0.1678 0.6177 0.1164; 0.0785 0.6059 0.3764; 0.1803 0.5989 0.6164; 0.0844 0.6056 0.8631; 0.1389 0.8595 0.3765; 0.0961 0.8702 0.6534; 0.1395 0.8643 0.9165; 0.4222 0.1382 0.1230; 0.3376 0.1457 0.3725; 0.4312 0.1477 0.6191; 0.3367 0.1396 0.8691; 0.3467 0.3718 0.1569; 0.3989 0.3798 0.4114; 0.3519 0.3810 0.6585; 0.3928 0.3808 0.9072; 0.4284 0.6447 0.1148; 0.3351 0.6456 0.3669; 0.4277 0.6487 0.6126; 0.3391 0.6376 0.8628; 0.3311 0.8712 0.1556; 0.3938 0.8887 0.4023; 0.3443 0.8759 0.6520; 0.3933 0.8831 0.9007; 0.6761 0.1006 0.1173; 0.5846 0.1050 0.3672; 0.6804 0.1021 0.6172; 0.5852 0.1060 0.8693; 0.5974 0.3687 0.1551; 0.6443 0.3624 0.4043; 0.6019 0.3687 0.6559; 0.6431 0.3644 0.9049; 0.6772 0.6025 0.1163; 0.5814 0.6033 0.3659; 0.6775 0.6032 0.6190; 0.5836 0.6040 0.8649; 0.5941 0.8701 0.1552; 0.6426 0.8627 0.4039; 0.5987 0.8701 0.6541; 0.6416 0.8627 0.9045; 0.9231 0.1545 0.1168; 0.8341 0.1428 0.3695; 0.9315 0.1515 0.6149; 0.8329 0.1480 0.8637; 0.8446 0.3816 0.1569; 0.8916 0.3880 0.4051; 0.8518 0.3838 0.6553; 0.8921 0.3890 0.9060; 0.9250 0.6478 0.1208; 0.8283 0.6462 0.3691; 0.9279 0.6492 0.6172; 0.8340 0.6457 0.8699; 0.8544 0.8782 0.1596; 0.8906 0.8855 0.4100; 0.8461 0.8809 0.6583; 0.8879 0.8874 0.9040"}}, "notes_on_the_results": {"doubts": ["In r²SCAN+rVV10 the band by the tetragonal structure passes through a structure 48 meV per formula unit below both polar states. The barrier that is given counts from the start, and the climb out of that structure is larger.", "In PBEsol the band by the tetragonal structure turns sharply at its highest image, which thus wasn't climbing when the band ended. So that barrier is only that image's height, and may be no saddle's.", "In r²SCAN+rVV10 the band with the layers changing roles passes through a structure 33 meV per formula unit below both polar states. The barrier that is given counts from the start, and the climb out of that structure is larger.", "In r²SCAN the band with the layers changing roles settled on another way than in r²SCAN+rVV10, so its top (11.2 meV per formula unit) isn't counted as this route's barrier.", "In PBEsol the band with the layers changing roles settled on another way than in r²SCAN+rVV10, so its top (14.5 meV per formula unit) isn't counted as this route's barrier.", "In LDA the band with the layers changing roles settled on another way than in r²SCAN+rVV10, so its top (30.2 meV per formula unit) isn't counted as this route's barrier.", "In r²SCAN+rVV10 the band with the layers changing roles turns sharply at its highest image, which thus wasn't climbing when the band ended. So that barrier is only that image's height, and may be no saddle's.", "In PET-MAD the free path passes through a structure 55 meV per formula unit below both polar states. The barrier that is given counts from the start, and the climb out of that structure is larger.", "The structure found as the free path's top lies no higher than an end of its path in HSE06 (-4.3 meV per formula unit), so it's no top there, and isn't given as a barrier.", "The free path's top lies at 0.69 eV a cell in PET-MAD and 0.41 in r²SCAN+rVV10, where an atom has moved 0.58 Å from the path. So the search is a poor guide here, and it wasn't tested that this saddle still joins the two states."]}, "run_times": ["tighter r²SCAN+rVV10 relaxations of the phases in our DFT code, 5 runs (95 atoms): 48 to 117 s each on 8 vCPUs (AMD EPYC 9755, Intel Xeon).", "one route's r²SCAN+rVV10 relaxations and elastic bands in our DFT code, with starts and steps from PET-MAD, 3 runs (95 atoms): 799 to 2,557 s each on 8 vCPUs (AMD EPYC 9755).", "a search for paths with PET-MAD, and its r²SCAN+rVV10 saddles in our DFT code, 2 runs (95 atoms): 1,320 to 2,267 s each on 16 vCPUs (AMD EPYC 9755).", "r²SCAN+rVV10 single points in our DFT code, with a search for lower electronic states and Bader charges (95 atoms): 1,469 s on 8 vCPUs (AMD EPYC 9755).", "the phases, bands and saddle relaxed again in r²SCAN, in our DFT code, with steps from PET-MAD (95 atoms): 2,906 s on 8 vCPUs (AMD EPYC 9755).", "tighter r²SCAN relaxations of the phases in our DFT code (95 atoms): 280 s on 8 vCPUs (AMD EPYC 9755).", "r²SCAN single points in our DFT code, with a search for lower electronic states (95 atoms): 893 s on 8 vCPUs (AMD EPYC 9755).", "the phases, bands and saddle relaxed again in PBEsol, in our DFT code, with steps from PET-MAD (95 atoms): 2,623 s on 8 vCPUs (AMD EPYC 9755).", "tighter PBEsol relaxations of the phases in our DFT code (95 atoms): 150 s on 8 vCPUs (AMD EPYC 9755).", "PBEsol single points in our DFT code, with a search for lower electronic states (95 atoms): 158 s on 8 vCPUs (AMD EPYC 9755).", "the phases, bands and saddle relaxed again in LDA, in our DFT code, with steps from PET-MAD (95 atoms): 2,499 s on 8 vCPUs (AMD EPYC 9755).", "tighter LDA relaxations of the phases in our DFT code (95 atoms): 162 s on 8 vCPUs (AMD EPYC 9755).", "LDA single points in our DFT code, with a search for lower electronic states (95 atoms): 138 s on 8 vCPUs (AMD EPYC 9755).", "HSE06 single points in our DFT code, with a search for lower electronic states, 2 runs (95 atoms): 47 to 53 s each on one H100.", "r²SCAN+rVV10 single points in our DFT code, with a search for lower electronic states and Berry phases (95 atoms): 3,172 s on 8 vCPUs (AMD EPYC 9755).", "r²SCAN single points in our DFT code, with a search for lower electronic states and Berry phases (95 atoms): 2,627 s on 8 vCPUs (AMD EPYC 9755).", "PBEsol single points in our DFT code, with a search for lower electronic states and Berry phases (95 atoms): 794 s on 8 vCPUs (AMD EPYC 9755).", "LDA single points in our DFT code, with a search for lower electronic states and Berry phases (95 atoms): 618 s on 8 vCPUs (AMD EPYC 9755)."]}